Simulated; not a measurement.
{"material": "amorphous Na₃₄Al₃₁Si₂₀Mg₁₅ oxide", "nominal_atomic_percent": {"Al": 14.19, "Mg": 6.86, "Na": 15.56, "O": 54.23, "Si": 9.15}, "how_its_cells_were_made": "The learned potential PET-MAD-S 1.6 cooled 6 melts of about 101 atoms (starting temperature 3900 to 4200 K) at 85 to 92 K/ps, with its pressure corrected to DFT's, to 45% of their starting temperature, and then to 300 K in a few ps. VASP, in r²SCAN+rVV10 without spin, then relaxed each glass's atoms and volume at 0 K. Springs kept the hot anions from pairing. So fast a quench leaves more disorder than a real glass has, and the composition may really crystallise or unmix.", "cell": "Number 1 of 6. One cell's values scatter about the glass's.", "atoms_in_the_cell": {"Al": 14, "Mg": 7, "Na": 16, "O": 54, "Si": 9}, "structure": {"method": "A learned potential's quench, last relaxed in r²SCAN+rVV10 by our DFT code.", "cubic_cell_side_angstrom": 10.753, "positions_angstrom": {"Al": [[3.2, 9.43, 3.18], [7.93, 7.89, 4.56], [1.31, 7.71, 6.87], [5.82, 4.11, 1.53], [0.91, 2.24, 5.5], [0.0, 6.9, 4.26], [7.56, 10.42, 2.47], [6.18, 5.46, 4.6], [6.79, 8.66, 7.51], [4.92, 5.72, 7.38], [1.98, 5.08, 5.45], [2.06, 1.35, 2.88], [9.6, 6.59, 8.87], [8.22, 8.99, 10.38]], "Mg": [[4.11, 3.64, 4.27], [9.38, 4.5, 4.58], [6.29, 6.6, 9.69], [4.25, 8.96, 8.44], [10.63, 3.78, 10.01], [0.59, 8.99, 9.61], [6.87, 0.51, 8.07]], "Na": [[10.01, 0.87, 9.81], [2.19, 10.74, 0.24], [7.26, 2.65, 4.11], [2.13, 3.86, 8.21], [5.96, 7.55, 1.97], [5.47, 0.02, 0.68], [7.09, 10.64, 5.4], [10.39, 9.92, 2.28], [0.47, 3.71, 2.25], [4.58, 2.88, 6.95], [1.06, 6.4, 0.48], [9.85, 9.8, 6.32], [4.56, 8.37, 5.55], [6.3, 3.6, 9.51], [3.82, 5.45, 10.45], [8.56, 5.67, 1.08]], "O": [[4.22, 3.56, 0.96], [1.85, 10.39, 2.69], [2.26, 3.4, 5.88], [5.37, 7.46, 7.68], [2.33, 6.3, 6.64], [3.13, 2.15, 9.76], [0.98, 6.82, 2.75], [2.84, 5.19, 3.8], [6.24, 5.5, 0.56], [8.04, 3.3, 7.64], [0.41, 8.11, 5.43], [6.08, 0.53, 2.98], [9.07, 6.71, 3.9], [9.96, 2.81, 5.84], [4.09, 10.43, 9.73], [3.13, 7.83, 3.87], [6.64, 5.37, 8.0], [10.52, 2.67, 8.41], [0.17, 7.67, 8.27], [10.12, 5.58, 10.16], [4.08, 9.16, 1.65], [4.16, 10.27, 4.38], [7.04, 2.88, 1.15], [7.26, 9.39, 1.07], [1.05, 0.63, 6.25], [1.98, 2.01, 1.28], [5.54, 1.7, 8.76], [2.44, 9.14, 7.26], [4.61, 7.69, 10.21], [6.36, 7.14, 4.21], [9.86, 9.48, 10.71], [8.68, 0.89, 7.3], [8.91, 3.66, 2.85], [5.46, 1.89, 5.15], [2.08, 8.4, 10.71], [4.17, 4.69, 8.49], [7.6, 4.78, 5.5], [7.93, 8.36, 6.26], [3.27, 0.92, 7.55], [9.2, 5.69, 7.42], [4.88, 5.06, 5.73], [7.38, 9.6, 8.96], [5.75, 4.37, 3.28], [8.64, 1.02, 2.23], [3.7, 1.87, 3.34], [0.89, 2.16, 3.79], [3.3, 6.67, 1.51], [9.68, 2.71, 0.51], [1.1, 10.68, 8.84], [8.19, 9.45, 3.77], [1.79, 4.19, 10.67], [0.36, 5.27, 4.86], [8.15, 7.31, 9.71], [5.7, 9.97, 7.08]], "Si": [[4.87, 0.93, 4.01], [9.37, 2.36, 7.32], [2.82, 3.02, 0.35], [1.91, 10.74, 7.46], [7.89, 4.85, 7.14], [3.51, 8.08, 0.57], [2.58, 6.6, 3.01], [4.08, 1.08, 8.97], [8.58, 2.56, 1.67]]}}, "density": {"method": "The volume that VASP's r²SCAN+rVV10 gave after the learned potential's quench.", "known_error": "It was 4% from the measured density (root mean square) in 45 oxide glasses and dense films.", "g_per_cm3": 2.71}, "thermal_conductivity": {"method": "Calculated by the harmonic theory of Allen and Feldman, in r²SCAN+rVV10 without spin, by our plane-wave PAW DFT code. That relaxed the cell's atoms again at its volume, to 0.003 eV/Å, and found its force constants by perturbation theory, at 500 eV and Γ. They were interpolated to 4×4×4 wavevectors, with the long-ranged forces of the Born charges. A mode's diffusivity sums its couplings to the others by the heat flux, and we gave that sum's delta function a Gaussian's standard deviation of 1.2 meV, which is four spacings of the lower half of the modes. The modes have Bose–Einstein statistics, and the structure is frozen at every temperature. Anharmonicity, the long free paths of sound waves, any electrons' heat and a film's interfaces are left out.", "known_error": "It usually reads low, and it failed its check on films. For about 55 bulk oxide glasses at room temperature, it gave a median 0.8 of the measured value, and 0.65 to 1.1 for eight in ten. About a quarter of those were measured as diffusivities, which we multiplied by our own heat capacities. For 19 oxide and nitride films the median was 0.8 too, but that range was 0.5 to 1.6, and it predicted the changes between one laboratory's films no better than assuming none. In–Zn and In–Ga–Zn oxides read 0.45 to 0.75, and no oxide of Hf or Zr could be checked. Other temperatures are nearly unchecked, and the cold values can be much lower still, as Si₃N₄'s was at 100 K.", "at_300_k_w_per_m_k": 1.02, "along_x_y_and_z_at_300_k_w_per_m_k": [0.971, 1.08, 1.0], "by_temperature_w_per_m_k": {"100 K": 0.525, "150 K": 0.73, "200 K": 0.864, "250 K": 0.954, "300 K": 1.02, "400 K": 1.1, "500 K": 1.14, "600 K": 1.17}}, "dielectric_response": {"method": "Perturbation theory in r²SCAN+rVV10 by our DFT code, on a shifted 2×2×2 mesh, with the ions' part from the harmonic modes at Γ. One soft mode can dominate that part in a cell.", "known_error": "These weren't themselves checked against measurements. In 356 oxide cells both constants were a median 2% above those of a method in VASP, whose static constant erred by about 25% against measured oxides. That one was 1.6 to 1.8 times too high for five of nine films with much La or Zr, and only 0.4 to 0.6 of the four highest measured constants, those of Nb₂O₅, SrTa₂O₆, LaLuO₃ and a bismuth borate.", "electronic_dielectric_constant": 2.5, "static_dielectric_constant": 8.03, "mean_born_charges_e": {"Al": 2.5, "Mg": 1.96, "Na": 1.06, "O": -1.71, "Si": 2.95}}, "run_times": ["r²SCAN+rVV10 relaxation, perturbation theory with a field and Allen–Feldman sums in our DFT code (100 atoms): 489 s on 16 vCPUs (AMD EPYC)."]}